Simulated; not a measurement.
{"capacitor": "A film of wurtzite Al₀.₇₅Sc₀.₂₅N (0001), 8 cation planes thick, at the polar bulk's lattice, between B-ended TiB₂(0001) electrodes", "model": "It's a periodic stack at 0 K, which starts as one domain with abrupt, coherent interfaces, though the search may move their outermost anions. One slab of the electrode joins the film's top to the next image's bottom, which shorts the capacitor. The cell's area is 35.9 Å², each plane has 4 of the film's cations, and the electrodes are strained onto it. The alloy is one ordered arrangement, with the same composition in every layer, and its rarer cations in zigzag chains of neighbours across the film, so its gap can differ from a random alloy's. Unless a change is named, the film starts stoichiometric, in whole bilayers. Polarisation is counted from the flat, layered form's, so it points to the metal-polar face.", "method": "Plane-wave PAW DFT in VASP 6.6.1 at 520 eV, with 4 irreducible k-points, Gaussian smearing of 0.15 eV and no spin. For each face the learned potential PET-MAD proposed structures, from a basin-hopping search of the registry and the outermost atoms' places, at one orientation of the electrode. Where it found several low ones, they were ranked by three DFT steps each, in a film of 6 cation planes whose middle was held as in the bulk. The whole stack's atoms and its third cell vector were then relaxed in r²SCAN+rVV10, with PET-MAD proposing the steps. Every other method is a single point on that structure. A barrier is the distance from the Fermi level to the film's band edge, extrapolated to its outermost cations along the straight line of the electrostatic potential at its middle's atoms, whose slope is the field. In a polar (001) fluorite that line is fitted with a tail from each face, which falls to 31% a plane, so its field is the one that the middle would have without the faces' distortions. r²SCAN+rVV10's edges are those of a crystal that repeats the film's middle, on a Γ-centred mesh and without spin–orbit coupling. Each other method's edges are those, moved by its difference from r²SCAN+rVV10 in the bulk. r²SCAN+rVV10, PBEsol, LDA and RPBE, whose gaps are too small, are each self-consistent in the whole stack, as is TASK, whose gap is wider. The values with HSE06's edges keep r²SCAN+rVV10's potential and Fermi level in the stack. The polarisation is the Berry phase of the crystal that repeats the middle, and the displacement field adds the electrons' response to the film's field, by PBEsol's optical permittivity. A layer's offset is null where it lacks a fifth or more of the bulk's anions. A contact is a pair within 1.2 times the sum of its covalent radii, and isn't a bond where anions lie between two metals.", "known_errors": "These ideal interfaces miss our marks against measured ones, which are rough, oxidised and full of defects. Our 52 barriers with HSE06's edges are a mean of 0.6 eV (28%) off, counting three that we couldn't calculate as wholly wrong, and their changes between electrodes 0.47 eV (94%), with 71% of signs right. In GaN the Fermi level always came out too near the valence band, by up to 1.2 eV. In our own tests, HSE06 in the whole stack differed from its edges alone by a mean of 0.15 eV, and by up to 0.7 (25%). An electrode twice as thick moved two stacks' barriers by up to 0.07 eV (3%), and Quantum ESPRESSO matched VASP's PBEsol barriers to a mean of 0.01 eV (under 1%). The barriers' changes on switching also miss our mark. Eight are a mean of 0.7 eV (130%) from measured ones, which is worse than guessing no change. SrRuO₃'s screening length on BaTiO₃ is 2.1 and 3.4 times two measured ones. An electrode twice as thick moved two stacks' changes by 0.05 eV (14 and 10%). Faces of nearly the same energy can have very different barriers, and the search can miss a lower one. Between HfO₂, Hf₀.₅Zr₀.₅O₂ and ZrO₂ on one electrode, beyond the usual shift between those films, 30% of the barriers differed by over 0.25 eV (14% of their mean), and the worst by 2.5 eV, which can reverse the change on switching. So such a difference may come from the face that was found, and not from the film or electrode.", "numerical_checks": "The relaxation took 4 DFT points, and left a largest force of 0.027 eV/Å. A single point with spin ended with no moment over 0.05 µB. A finer k-mesh moves PBEsol's barriers by up to 0.023 eV (0.6% of its gap), and the voltage across the film from 1.227 to 1.188 V (by 3%).", "doubts": ["The electrode is strained by up to 6.8%."], "the_film's_bulk": {"lattice": "stress-free", "atoms_in_its_cell": 16, "that_cell's_r²SCAN+rVV10_edges_A": [6.427, 6.459, 4.997], "angles_deg": [90.0, 90.0, 120.2], "gaps_eV": {"r²SCAN+rVV10": 4.12, "PBEsol": 3.58, "LDA": 3.53, "RPBE": 3.74, "TASK": 4.78, "HSE06": 5.05}, "the_polar_phase's_r²SCAN+rVV10_polarisation_across_the_film_uC_per_cm2": 117.3, "its_PBEsol_optical_permittivity": 5.38}, "the_electrodes": {"crystal": "AlB₂-type TiB₂", "face": "B-ended TiB₂(0001)", "r²SCAN+rVV10_bulk_a_b_c_A": [3.023, 3.023, 3.215], "principal_strains_to_fit_the_film_percent": [6.8, 6.1], "atomic_planes": 7, "atoms_in_its_first_plane": {"B": 8}}, "on_switching": {"about": "The downward state is the upward one inverted. Each polarity has its own lowest interfaces, so these include any change in their bonding or registry, which a real electrode may not follow. The effective screening length is ε₀ times the barrier's change over the displacement field's, and is negative where that bonding outweighs the imperfect screening.", "either_electrode": {"electron_barrier_with_the_polarisation_pointing_away_less_towards_it_eV": {"r²SCAN+rVV10": -1.32, "PBEsol": -1.23, "LDA": -1.2, "RPBE": -1.24, "TASK": -1.44, "the_methods_agree_in_sign": "yes", "PBEsol_on_a_finer_k-mesh": -1.19}, "r²SCAN+rVV10_effective_screening_length_A": -0.046}}, "polarised_upwards": {"outcome": "It stays polar, with 105% of the bulk's polarisation across its middle.", "between_the_outermost_cation_planes_A": 17.64, "barriers_at_the_bottom_and_top_eV": {"HSE06's edges on r²SCAN+rVV10's line-up": {"for_electrons": [1.68, 3.0], "for_holes": [3.54, 2.22]}, "r²SCAN+rVV10": {"for_electrons": [1.34, 2.66], "for_holes": [2.95, 1.63]}, "PBEsol": {"for_electrons": [1.12, 2.34], "for_holes": [2.64, 1.41]}, "LDA": {"for_electrons": [1.08, 2.28], "for_holes": [2.62, 1.43]}, "RPBE": {"for_electrons": [1.23, 2.47], "for_holes": [2.68, 1.44]}, "TASK": {"for_electrons": [1.65, 3.09], "for_holes": [3.3, 1.87]}, "PBEsol_on_a_finer_k-mesh": {"for_electrons": [1.14, 2.33], "for_holes": [2.62, 1.43]}}, "upward_field_in_the_film_MV_per_cm": {"r²SCAN+rVV10": 7.5, "PBEsol": 7.0, "LDA": 6.8, "RPBE": 7.0, "TASK": 8.1}, "r²SCAN+rVV10_in_the_middle": {"upward_polarisation_of_its_structure_at_no_field_uC_per_cm2": 122.6, "upward_displacement_field_uC_per_cm2": 126.1, "strain_across_the_film_percent": 0.6}, "r²SCAN+rVV10_cation_planes_from_the_bottom": {"height_A": [0.0, 2.54, 5.06, 7.58, 10.09, 12.6, 15.11, 17.64], "cations'_offset_above_their_layer's_anions_A": [0.51, 0.59, 0.58, 0.58, 0.58, 0.58, 0.57, 0.6], "that_offset_in_the_bulk_A": [0.55, 0.55, 0.55, 0.55, 0.55, 0.55, 0.55, 0.55], "states_at_the_Fermi_level_per_eV_and_cation": [0.01, 0.00046, 4.4e-05, 1.1e-05, 3.7e-05, 0.00024, 0.0017, 0.014], "cations'_mean_Bader_charge_e": [2.26, 2.26, 2.26, 2.26, 2.26, 2.26, 2.26, 2.21]}, "r²SCAN+rVV10_interfaces": {"bottom": {"outermost_cations_to_the_electrode's_first_plane_A": 2.32, "that_plane's_buckling_A": 0.52, "outermost_non-metals'_heights_beyond_those_cations_A": {"N": [0.49, 0.49, 0.54, 0.54]}, "contacts_from_the_film_to_the_electrode": [{"pair": "N–B", "per_nm2": 11.1, "shortest_and_mean_A": [1.57, 1.58]}, {"pair": "Sc–B", "per_nm2": 16.7, "shortest_and_mean_A": [2.65, 2.8]}, {"pair": "Sc–Ti", "per_nm2": 2.8, "shortest_and_mean_A": [3.46, 3.46]}], "Bader_charge_of_the_electrode's_nearer_half_e_per_nm2": 5.27, "outermost_non-metals'_mean_Bader_charges_e": {"N": -2.21}, "search": "PET-MAD relaxed 192 structures, and DFT tried 3. In J/m² over the chosen one they had 0.00, 0.07, 0.00 in r²SCAN+rVV10, roughly, and 0.00, 0.04, 0.12 on PET-MAD."}, "top": {"outermost_cations_to_the_electrode's_first_plane_A": 2.3, "that_plane's_buckling_A": 0.11, "outermost_non-metals'_heights_beyond_those_cations_A": {"N": [-0.62, -0.62, -0.6, -0.53]}, "contacts_from_the_film_to_the_electrode": [{"pair": "Al–B", "per_nm2": 8.4, "shortest_and_mean_A": [2.27, 2.28]}, {"pair": "Sc–B", "per_nm2": 11.1, "shortest_and_mean_A": [2.4, 2.82]}], "Bader_charge_of_the_electrode's_nearer_half_e_per_nm2": -5.44, "outermost_non-metals'_mean_Bader_charges_e": {"N": -2.25}, "search": "PET-MAD relaxed 192 structures, and DFT tried 3. In J/m² over the chosen one they had 0.00, 0.39, 0.04 in r²SCAN+rVV10, roughly, and 0.00, 0.22, 0.27 on PET-MAD."}}, "r²SCAN+rVV10_structure": {"formula": "Sc8N32Al24B32Ti12", "cell_A": [[6.427, 0.0, 0.0], [-3.246, 5.584, 0.0], [-0.03, -0.007, 31.503]], "only_these_atoms_are_printed": "those from 0.7 Å inside the outermost cations' planes to 3.7 Å outside", "atoms_x_y_z_A": "B 3.20 1.87 -2.59; B 1.58 4.66 -2.55; B -0.01 1.87 -2.54; B -1.63 4.66 -2.54; B 4.79 0.96 -2.10; B 3.21 3.69 -2.10; B -0.02 3.73 -2.08; B 1.64 0.96 -2.07; N 4.67 1.03 -0.54; N 3.21 3.55 -0.54; N 1.75 1.02 -0.49; N -0.02 3.72 -0.49; Sc 3.17 5.58 -0.24; Al -0.01 5.58 0.08; Al 1.60 2.81 0.08; Al 4.80 2.79 0.09; N 0.08 5.52 17.01; N 1.59 2.92 17.01; N -1.62 2.79 17.03; N 3.09 5.53 17.10; Sc 1.62 0.94 17.62; Al -0.01 3.73 17.62; Al 4.82 0.92 17.65; Al 3.19 3.72 17.65; B -0.04 3.72 19.91; B 4.79 0.92 19.92; B 3.17 3.72 19.92; B 3.17 1.86 19.93; B -0.03 1.86 19.93; B -1.66 4.66 19.93; B 1.55 4.65 19.94; B 1.58 0.93 20.02"}}, "run_times": ["r²SCAN+rVV10 relaxation of the film's bulk crystal in VASP (16 atoms): 2,029 s on 32 vCPUs (AMD EPYC).", "r²SCAN+rVV10, PBEsol, LDA, RPBE, TASK band edges of the film's bulk crystal in VASP (16 atoms): 119 s on 32 vCPUs (AMD EPYC).", "HSE06 band edges of the film's bulk crystal in VASP (16 atoms): 1,373 s on 32 vCPUs (AMD EPYC).", "r²SCAN+rVV10 Berry phases and PBEsol optical permittivity of the film's bulk crystal in VASP (16 atoms): 1,141 s on 32 vCPUs (AMD EPYC).", "r²SCAN+rVV10 relaxation of an electrode's bulk crystal in VASP (3 atoms): 195 s on 16 vCPUs (AMD EPYC).", "search for an interface's structure with the learned potential PET-MAD, 2 runs (76 atoms): 219 to 454 s each on 32 vCPUs (AMD EPYC, Intel Xeon).", "first relaxation of a capacitor with the learned potential PET-MAD, 6 runs (92 to 108 atoms): 13 to 22 s each on 8 vCPUs (AMD EPYC).", "r²SCAN+rVV10 relaxation of a capacitor in VASP, with steps from PET-MAD, 6 runs (92 to 108 atoms): 540 to 1,404 s each on 32 vCPUs (AMD EPYC, Intel Xeon).", "r²SCAN+rVV10 single point of a capacitor in VASP, with Bader charges by critic2 (108 atoms): 639 s on 32 vCPUs (AMD EPYC).", "PBEsol, LDA, RPBE single points of a capacitor in VASP (108 atoms): 433 s on 32 vCPUs (AMD EPYC).", "PBEsol single point of a capacitor in VASP (108 atoms): 442 s on 32 vCPUs (Intel Xeon).", "r²SCAN+rVV10 single point of a capacitor with spin in VASP (108 atoms): 649 s on 32 vCPUs (AMD EPYC).", "TASK single point of a capacitor in VASP (108 atoms): 483 s on 32 vCPUs (AMD EPYC).", "r²SCAN+rVV10 band edges and Berry phase of a crystal that repeats the film's middle in VASP (16 atoms): 134 s on 32 vCPUs (AMD EPYC)."]}